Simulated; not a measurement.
{"formula": "RhPd6Pt12", "space_group": "R-3", "property": "Bader charges", "method": {"name": "r²SCAN, with Bader's analysis of the density", "program": "our DFT code", "known_error": "In our tests on over 100 crystals, our DFT code's and VASP's mean charges of an element differed by 0.01 e in the median, and by about 0.3 e at most, in perchlorates, where our DFT code's match a calculation with all the electrons."}, "notes": ["A Bader charge is not an oxidation state: in a salt it's usually smaller, and in an alloy it also counts how the atoms share the space.", "Our own script averages the atoms' charges, and gives any maximum of the density on a bond between two like atoms of a non-metal or metalloid to those atoms.", "Electrons between the atoms, as in an electride, count as an atom's unless the density has a maximum there.", "The values leave out spin–orbit coupling.", "The remaining notes are on the crystal's structure and ground state.", "The magnetic orders were compared without spin–orbit coupling, which is strong on Rh, and can change which is lowest.", "r²SCAN can give a metal moments that are too large, or that the real one lacks, and can choose the wrong order."], "structure": {"cell": {"a": 12.102, "c": 6.797}, "sites": [["Rh", "3a", 0, 0, 0], ["Pd", "18f", 0.0168, 0.1394, 0.6669], ["Pt", "18f", 0.0349, 0.2806, 0.3294], ["Pt", "18f", 0.0718, 0.5615, 0.6676]], "relaxed_in": "r²SCAN", "starting_structure": "a calculated one from the Alexandria database"}, "values": {"mean_charges_e": {"Rh": 0.27, "Pd": 0.09, "Pt": -0.07}, "mean_basin_volumes_Å3": {"Rh": 14.0, "Pd": 14.1, "Pt": 15.7}}, "ground_state": {"method": "r²SCAN", "program": "our DFT code", "energy_above_hull_meV_per_atom": 14, "magnetic_order": "ferromagnetic"}, "run_times": {"this_property": ["Our DFT code, r²SCAN single point with Bader charges (19 atoms, 320 k-points, spin-polarised): 44 s on 16 vCPUs (AMD EPYC)."]}}